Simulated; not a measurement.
{"formula": "Mg2Co3CrS8", "space_group": "R-3m", "property": "relaxed structure and formation energy", "method": {"name": "r²SCAN", "program": "dft", "known_error": "On compounds other than oxides and halides in our tests, it missed measured formation enthalpies by 0.06 eV per atom and volumes by 1.6% on average. Its competing phases and elements may have used any of our builds. Put on one zero, their energies agreed within 0.13 meV per atom in nine of ten, but about one magnetic run in fifty ended in another state."}, "notes": ["A learned potential took the relaxation's first steps, and DFT finished it. No distortion of lower symmetry was looked for, except any that an order of spins or orbitals brings, so the crystal may be unstable against one.", "The hull is built from a list of measured and predicted phases of these elements, in the same method. Most of those were relaxed by a learned potential and then loosely by DFT, which in a few left the potential's cell as it was.", "In our tests the cohesive energies of 22 transition metals missed by 0.4 eV per atom on average, and a compound carries its elements' errors in proportion.", "A label such as S1 counts that element's sites, in the structure's order.", "Our list of phases has no other structure of this formula, so none was compared.", "The relaxed crystal is itself among the listed phases, one from the Materials Project.", "Its gap is called direct or indirect in the zone of the magnetic cell, which is twice as large as the crystal's primitive cell and folds its bands.", "r²SCAN can choose the wrong magnetic order, or give one to a crystal that really has none."], "caution": "Some of these results are doubtful; see the notes after them.", "structure": {"cell": {"a": 6.966, "c": 17.15}, "sites": [["Mg", "6c", 0, 0, 0.3749], ["Co", "9d", 0.5, 0, 0.5], ["Cr", "3a", 0, 0, 0], ["S", "6c", 0, 0, 0.2322], ["S", "18h", 0.1481, 0.8519, 0.0926]], "relaxed_in": "r²SCAN", "before_relaxation": {"source": "a calculated one from the Materials Project", "space_group": "R-3m", "cell": {"a": 7.015, "c": 17.08}, "sites": [["Mg", "6c", 0, 0, 0.3754], ["Co", "9d", 0.5, 0, 0.5], ["Cr", "3a", 0, 0, 0], ["S", "6c", 0, 0, 0.231], ["S", "18h", 0.1459, 0.8541, 0.0918]]}}, "values": {"formation_energy_eV_per_atom": -0.874, "energy_above_hull_meV_per_atom": 74, "cohesive_energy_eV_per_atom": 4.07, "band_gap_eV": 1.08, "gap_is_direct": false, "least_direct_gap_eV": 1.15, "density_g_per_cm3": 3.69, "volume_Å3_per_atom": 17.16, "magnetic_order": "antiferromagnetic", "kind_of_order_is_decided_in_this_method": true, "net_moment_μB_per_formula_unit": 0.0, "dimensions_of_bonding": 3, "is_polar": false, "nearest_neighbours_Å": {"Co–S": 2.29, "Cr–S": 2.39, "Mg–S": 2.4}, "neighbours": {"Mg": "4 S (3 at 2.40 and 1 at 2.45 Å) [MgS₄ tetrahedron]", "Co": "6 S (4 at 2.29 and 2 at 2.30 Å) [CoS₆ octahedron, angles 81 to 99°]", "Cr": "6 S at 2.39 Å [CrS₆ octahedron, angles 81 to 99°]", "S1": "3 Co at 2.30 Å and 1 Mg at 2.45 Å", "S2": "2 Co at 2.29 Å, 1 Cr at 2.39 Å and 1 Mg at 2.40 Å"}, "shortest_distances_of_other_pairs_Å": {"Co–Co": 3.48, "Co–Cr": 3.49}, "lowest_mixture_of_other_formulas": [{"formula": "Co3S4", "space_group": "Fd-3m", "share_of_atoms": 0.375, "formation_energy_eV_per_atom": -0.541, "structure_is_from": "the Materials Project"}, {"formula": "MgCr2S4", "space_group": "Fd-3m", "share_of_atoms": 0.25, "formation_energy_eV_per_atom": -1.248, "structure_is_from": "the Materials Project"}, {"formula": "MgS", "space_group": "Fm-3m", "share_of_atoms": 0.214, "formation_energy_eV_per_atom": -1.677, "structure_is_from": "the Materials Project"}, {"formula": "CoS2", "space_group": "Pa-3", "share_of_atoms": 0.161, "formation_energy_eV_per_atom": -0.46, "structure_is_from": "the Materials Project"}], "energy_above_that_mixture_meV_per_atom": 74}, "notes_on_the_results": {"notes": ["Through its 4 S, Mg shares corners with 9 Co and 3 Cr. Through its 6 S, Co shares edges with 4 Co and 2 Cr, and corners with 6 Mg. Through its 6 S, Cr shares edges with 6 Co, and corners with 6 Mg.", "The formation energy is relative to hcp Mg, ferromagnetic fcc Co (lower in r²SCAN than its usual form), antiferromagnetic bcc Cr and orthorhombic S₈.", "Without a U, the gap in r²SCAN of a compound with moments on an open d shell can be several times too narrow."]}, "run_times": {"relaxation_and_ground_state": ["The learned potential PET-OMat, first guess at the structure, which DFT may not use (14 atoms): 8 s on 4 vCPUs (Intel Xeon).", "r²SCAN single point, 5 runs: from 9 s (14 atoms, 50 k-points, light settings) to 20 s (28 atoms, 25 k-points, spin-polarised, light settings) on 4 vCPUs (AMD EPYC), summing to 69 s.", "r²SCAN single point, 9 runs (spin-polarised): from 10 s (14 atoms, 196 k-points) to 26 s (14 atoms, 6×6×6 k-mesh, light settings) on 16 vCPUs (AMD EPYC), summing to 2.5 min.", "r²SCAN relaxation (14 atoms, 50 k-points, spin-polarised, 6 steps): 11 s on 16 vCPUs (AMD EPYC).", "r²SCAN single point with band energies, 3 runs (28 atoms, 98 k-points, spin-polarised): from 24 s (bands at 11 k-points) to 31 s (bands at 26 k-points) on 16 vCPUs (AMD EPYC), summing to 81 s.", "Together these used 70 vCPU-minutes."]}}